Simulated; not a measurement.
{"formula": "CaO", "space_group": "Fm-3m", "property": "an insulator's band gap by Slater's half-occupation idea, a semilocal stand-in for GW", "method": {"name": "the DFT-1/2 method, starting from the crystal as relaxed in r²SCAN", "program": "VASP 6.6.1; Quantum ESPRESSO 7.5 for the free atoms' tabulated potentials", "run_in": "PBEsol-1/2", "in_general": "Ferreira, Marques and Teles's method (2008) adds to PBEsol the change in an atom's potential on losing half an electron, cut off to give the widest gap. It is self-consistent, without spin–orbit coupling. Against Tran and Blaha's measured gaps (2017), ours average 0.3 eV too wide for 32 semiconductors (at worst 1.0), and too narrow for five wide-gap oxides (0.5), seven wide-gap halides (1.0), and copper(I) oxide and halides (0.9). Quantum ESPRESSO's atomic code gives that change in the potential, and VASP the levels. Our own scripts trim the change, add it to the PAW data, choose the shells and radii, and find the band edges.", "caveats": ["Its base functional and its rule for d shells were kept here partly because the alternatives overshot measured gaps further, and this crystal may have been among those compared."]}, "values": {"band_gap_in_PBEsol-1/2_in_eV": 6.34, "excess_of_the_least_direct_gap_over_the_band_gap_in_PBEsol-1/2_in_eV": 0.25}, "structure": {"cell": {"a": 4.795}, "sites": [["Ca", "4a", 0, 0, 0], ["O", "4b", 0.5, 0.5, 0.5]], "relaxed_in": "r²SCAN", "starting_structure": "a measured one from the Crystallography Open Database"}, "notes_on_the_results": {"notes": ["Band gap in PBEsol-1/2, by VASP, on the structure that r²SCAN gave: 6.34 eV, indirect, from Γ to X. The least direct gap is 6.59 eV, at X.", "In plain PBEsol, the valence top's projection on the atoms' orbitals is 99% O p. Half an electron was taken from O 2p.", "The radius was scanned on a coarser k-mesh, where plain PBEsol gives a gap of 3.55 eV. With O 2p's potential cut off at 1.45, 1.70 and 1.98 Å, the gap is 6.18, 6.33 and 5.84 eV, so 1.63 Å was taken, at the peak of a curve through those.", "With the correction, the projection is 98% O p at the valence top, and 97% Ca d at the conduction bottom.", "Band gap in r²SCAN itself, by our DFT code in the ground state: 4.20 eV, indirect, from Γ to X."]}, "run_times": {"this_calculation": ["VASP, PBEsol-1/2 ground state and band-edge search, with the coarser runs that choose the correction (2 atoms, 7×7×7 k-mesh): 19 s on 16 vCPUs (AMD EPYC)."]}}